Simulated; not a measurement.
{"formula": "Na3Y2PuTe6", "space_group": "C2/m", "property": "magnetic ground state among collinear orders", "method": {"name": "r²SCAN+rVV10", "program": "dft", "known_error": "On compounds of Ce, Yb and the actinides in our tests, it told rightly whether a magnet has a net moment or is an antiferromagnet in 29 of 41, and gave moments to 30 of 43 that have no magnetic order."}, "notes": ["The moments are spins alone, and a site's is that within a sphere whose radius is about 0.4 of its atom's shortest bond.", "The values with spin–orbit coupling rest on a further run, with no atom moved and the spins started along c. All the others leave it out. A small change in an actinide's spin doesn't show that the coupling matters little.", "A partly filled 5f shell has several states in r²SCAN, and a calculation can end in one that is up to 0.1 eV per atom above the lowest, with another gap and another ranking of the magnetic orders.", "The moments on plutonium are the spins alone, without the orbital moment, which opposes the spin and is usually as large or larger. The real moments on plutonium, and their order, may be quite different, or they may vanish. With five 5f electrons plutonium's real moment is about 1 μB at most, and with six it is zero, so a larger spin here doesn't mean a larger real moment.", "With moments on an open 5f shell, the gap in r²SCAN+rVV10 was typically one to two thirds of HSE06's in our tests, both without spin–orbit coupling, which may narrow them."], "caution": "Some of these results are doubtful; see the notes after them.", "structure": {"cell": {"a": 7.666, "b": 13.359, "c": 7.834, "beta": 109.24}, "sites": [["Na", "2a", 0, 0, 0], ["Na", "4g", 0, 0.3354, 0], ["Y", "4h", 0, 0.1668, 0.5], ["Pu", "2d", 0, 0.5, 0.5], ["Te", "4i", 0.2408, 0, 0.7368], ["Te", "8j", 0.2481, 0.3305, 0.737]], "relaxed_in": "r²SCAN+rVV10", "starting_structure": "a calculated one from the Alexandria database"}, "values": {"magnetic_order": "antiferromagnetic", "kind_of_order_is_decided_in_this_method": true, "net_moment_μB_per_formula_unit": 0.0, "site_moments_μB": {"Pu": [4.96, -4.96]}, "with_spin_orbit": {"sizes_of_spin_moments_μB": {"Pu": 4.78}}, "without_it_on_the_same_k_points": {"sizes_of_spin_moments_μB": {"Pu": 4.96}}, "list_of_orders": [{"order": "the ground state's order (spins opposed in all of the Pu–Pu pairs at 7.67 Å, half at 7.70 Å and none at 7.83 Å)", "energy_meV_per_magnetic_atom": -1.2}, {"order": "spins opposed in none of the Pu–Pu pairs at 7.67 Å, all at 7.70 Å and all at 7.83 Å", "energy_meV_per_magnetic_atom": -1.1}, {"order": "spins opposed in none of the Pu–Pu pairs at 7.67 Å, none at 7.70 Å and all at 7.83 Å", "energy_meV_per_magnetic_atom": -0.7}, {"order": "spins opposed in all of the Pu–Pu pairs at 7.67 Å, half at 7.70 Å and all at 7.83 Å", "energy_meV_per_magnetic_atom": -0.7}, {"order": "parallel spins", "energy_meV_per_magnetic_atom": 0}]}, "ground_state": {"method": "r²SCAN+rVV10", "program": "dft", "energy_above_hull_meV_per_atom": 0}, "notes_on_the_results": {"notes": ["By their coarse meshes of k-points, the list's energies can be several meV off.", "Spins are opposed in all of the Pu–Pu pairs at 7.67 Å and in half at 7.70 Å. The spins form alternating (110) layers, 6.4 Å apart. With its spins parallel, the net moment is 5.00 μB per formula unit, which counts the spin outside the spheres too.", "This is the lowest state found from six collinear starts. The list's distances and energies, per Pu, are from rougher runs with fewer k-points, on the structure relaxed from parallel spins. With the full k-points, and relaxed only where that promised a gain, this state lies 2.1 meV per Pu below parallel spins. Relaxing this order promised next to no gain, so its structure is the one to which the parallel start relaxed. The list leaves out further states, from −0.7 up."]}}